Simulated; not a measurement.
{"formula": "Co2RhPt", "space_group": "I4/mmm", "property": "relaxed structure and formation energy", "method": {"name": "r²SCAN", "program": "dft", "known_error": "On magnetic metals in our tests, it missed measured formation enthalpies by 0.08 eV per atom and volumes by 2% on average. Its competing phases and elements may have used any of our builds. Put on one zero, their energies agreed within 0.13 meV per atom in nine of ten, but about one magnetic run in fifty ended in another state."}, "notes": ["A learned potential took the relaxation's first steps, and DFT finished it. No distortion of lower symmetry was looked for, except any that an order of spins or orbitals brings, so the crystal may be unstable against one.", "The values with spin–orbit coupling rest on a further run, with no atom moved and the spins started along c. All the others leave it out.", "The hull is built from a list of measured and predicted phases of these elements, in the same method. Most of those were relaxed by a learned potential and then loosely by DFT, which in a few left the potential's cell as it was.", "In our tests the cohesive energies of 22 transition metals missed by 0.4 eV per atom on average, and a compound carries its elements' errors in proportion.", "The states at the Fermi level are averaged over about 0.1 eV.", "The formation energy is relative to ferromagnetic fcc Co (lower in r²SCAN than its usual form), fcc Rh and fcc Pt.", "r²SCAN puts the magnetic metals Cr, Fe and Co too low in energy beside many of their compounds, so one that has been made can seem unstable, most of all where that element is among its competing phases. In our tests, the formation energies of CoSb, Co₂P, Zr₂Co, HfCo₂, FeGe, FeSi and Cr₃Si lay about 0.1 to 0.2 eV per atom above measured ones, but those of Pt's alloys with Cr or Fe (CrPt₃, FePt, FePt₃ and Fe₃Pt) lay about as far below.", "The magnetic orders were compared without spin–orbit coupling, which is strong on Rh, and can change which is lowest.", "r²SCAN can give a metal moments that are too large, or that the real one lacks, and can choose the wrong order."], "structure": {"cell": {"a": 3.819, "c": 7.184}, "sites": [["Co", "4d", 0, 0.5, 0.25], ["Rh", "2a", 0, 0, 0], ["Pt", "2b", 0, 0, 0.5]], "relaxed_in": "r²SCAN", "before_relaxation": {"source": "a calculated one from the Alexandria database", "space_group": "I4/mmm", "cell": {"a": 3.8, "c": 7.317}, "sites": [["Co", "4d", 0, 0.5, 0.25], ["Rh", "2a", 0, 0, 0], ["Pt", "2b", 0, 0, 0.5]]}}, "values": {"formation_energy_eV_per_atom": -0.071, "energy_above_hull_meV_per_atom": 22, "cohesive_energy_eV_per_atom": 5.21, "band_gap_eV": 0.0, "states_at_fermi_level_per_eV_per_atom": 0.73, "unenhanced_sommerfeld_coefficient_mJ_per_K2_per_mol_of_atoms": 1.72, "density_g_per_cm3": 13.18, "volume_Å3_per_atom": 13.1, "magnetic_order": "ferromagnetic", "kind_of_order_is_decided_in_this_method": true, "net_moment_μB_per_formula_unit": 5.62, "formation_energy_with_spin_orbit_eV_per_atom": -0.066, "band_gap_with_spin_orbit_eV": 0.0, "states_at_fermi_level_with_spin_orbit_per_eV_per_atom": 0.76, "dimensions_of_bonding": 3, "is_polar": false, "nearest_neighbours_Å": {"Co–Pt": 2.62, "Co–Rh": 2.62}, "neighbours": {"Co": "4 Rh at 2.62 Å, 4 Pt at 2.62 Å and 4 Co at 2.70 Å [cuboctahedron]", "Rh": "8 Co at 2.62 Å and 4 Pt at 2.70 Å [cuboctahedron]", "Pt": "8 Co at 2.62 Å and 4 Rh at 2.70 Å [cuboctahedron]"}, "shortest_distances_of_other_pairs_Å": {"Rh–Rh": 3.82, "Pt–Pt": 3.82}, "lowest_mixture_of_other_formulas": [{"formula": "Co3Pt", "space_group": "P6_3/mmc", "share_of_atoms": 0.6, "formation_energy_eV_per_atom": -0.117, "structure_is_from": "the Materials Project"}, {"formula": "Rh", "share_of_atoms": 0.25}, {"formula": "CoPt2", "space_group": "I4/mmm", "share_of_atoms": 0.15, "formation_energy_eV_per_atom": -0.152, "structure_is_from": "Alexandria"}], "energy_above_that_mixture_meV_per_atom": 22}, "notes_on_the_results": {"notes": ["Another structure of this formula, one built by analogy with a form of Mn₂RhPt, in space group Fm-3m, lies 59 meV per atom above the crystal."]}, "run_times": {"relaxation_and_ground_state": ["The learned potential PET-OMat, first guess at the structure, which DFT may not use (4 atoms): 12 s on 4 vCPUs (AMD EPYC).", "r²SCAN single point, 13 runs: from 4 s (4 atoms, 800 k-points, light settings) to 56 s (8 atoms, 432 k-points, spin-polarised, light settings) on 4 vCPUs (Intel Xeon), summing to 3.4 min.", "r²SCAN single point, 5 runs (spin-polarised): from 13 s (8 atoms, 432 k-points, light settings) to 72 s (16 atoms, 440 k-points) on 16 vCPUs (Intel Xeon), summing to 2.9 min.", "r²SCAN relaxation (4 atoms, 800 k-points, spin-polarised, 6 steps): 20 s on 4 vCPUs (Intel Xeon).", "r²SCAN relaxation, 5 runs (spin-polarised): from 9 s (8 atoms, 384 k-points, 2 steps) to 33 s (16 atoms, 210 k-points, 9 steps) on 16 vCPUs, summing to 89 s.", "r²SCAN single point with band energies (4 atoms, 3,888 k-points, bands at 336 k-points, spin-polarised): 18 s on 16 vCPUs (Intel Xeon).", "r²SCAN single point with density of states (4 atoms, 15×15×15 k-mesh, spin-polarised): 8 s on 16 vCPUs (AMD EPYC).", "r²SCAN+SOC single point with density of states (4 atoms, 15×15×15 k-mesh): 34 s on 16 vCPUs (Intel Xeon).", "Together these used 1.7 vCPU-hours."]}}